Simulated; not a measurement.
{"formula": "Gd5Ru2O12", "space_group": "C2/m", "property": "thermal expansion", "method": {"name": "the quasi-harmonic approximation to first order (Grüneisen's relation), by finite displacements in r²SCAN", "program": "The DFT code for the forces and stresses, with our own scripts for the phonons and their sums", "known_error": "In our test of r²SCAN on 31 insulators without moments, mostly simple and all bonded in three dimensions, the mean coefficient near 300 K was typically 9% from the measured one, and nine in ten were within 20%, while the seven whose axes were compared, all uniaxial, were typically 1 × 10⁻⁶/K off along an axis and 4 at worst, which a crystal that expands more may exceed."}, "notes": ["The phonons are frozen waves at 2 special wavevectors, in supercells of up to 76 atoms, with the crystal pulled and pushed by up to 0.8%.", "The modes and the stiffness are kept as at 0 K, so above 300 K a real crystal's coefficient usually rises further than these do.", "The full quasi-harmonic approximation, which lets the crystal soften as it swells and here, as a simplification, takes each frequency as a straight line in the strain, tends to overshoot in insulators.", "The listed modes are at the volume of 0 K, and their Grüneisen parameters are for pressure from all sides. A single mode's is less sure than a group's, above all at a low frequency.", "Left out are defects, melting and other changes of phase, and any anharmonicity beyond the modes' shift with strain.", "The spins are held in their order of 0 K at every temperature, so the change of volume as that order is lost, as in Invar, is left out too, as is their heat capacity.", "Heat's excitation of an ion's low-lying d or f levels isn't calculated, so where such levels are unequally filled the axes can be far off.", "A mean coefficient is over the directions, and at one temperature unless a range is named. The bulk moduli are Reuss's bound. Those at 0 and 300 K are the static lattice's at those temperatures' volumes, so they have only the softening that comes from swelling. The modes are grouped by frequency, and their Grüneisen parameters are weighted by heat capacity. Those, the thermal pressures and any compliances are at the volume of 0 K with zero-point motion, and the mean coefficient is the thermal pressure over three times the modulus there.", "Wavevectors q are in the reciprocal axes of the conventional cell.", "The remaining notes are on the crystal's structure and ground state.", "r²SCAN can choose the wrong magnetic order, or give one to a crystal that really has none."], "caution": "The crystal's structure or ground state is in some doubt; see the notes after the results.", "structure": {"cell": {"a": 12.471, "b": 5.846, "c": 7.429, "beta": 107.47}, "sites": [["Gd", "2a", 0, 0, 0], ["Gd", "4i", 0.304, 0, 0.1412], ["Gd", "4i", 0.3097, 0, 0.6697], ["Ru", "4h", 0, 0.2356, 0.5], ["O", "4i", 0.0003, 0, 0.69], ["O", "4i", 0.4996, 0, 0.3228], ["O", "8j", 0.1539, 0.2507, 0.0756], ["O", "8j", 0.162, 0.2564, 0.5811]], "relaxed_in": "r²SCAN", "starting_structure": "a calculated one from the Open Quantum Materials Database"}, "values": {"mean_linear_expansion_at_300_K_1e-6_per_K": 6.5, "expansion_by_axis_at_300_K_1e-6_per_K": {"a": 5.8, "b": 8.4, "c": 5.1}, "principal_expansions_at_300_K_1e-6_per_K": [5.0, 6.1, 8.4], "mean_linear_expansion_by_temperature_1e-6_per_K": {"100 K": 2.6, "200 K": 5.2, "300 K": 6.5, "400 K": 7.1, "500 K": 7.5, "700 K": 7.8, "1000 K": 8.0, "1300 K": 8.1}, "mean_linear_expansion_from_300_to_1000_K_1e-6_per_K": 7.6, "fully_quasi_harmonic_expansion_at_300_K_1e-6_per_K": 6.7, "mean_gruneisen_parameter_at_300_K": 1.28, "mean_frequency_by_third_of_the_modes_cm-1": {"lowest": 130, "middle": 322, "highest": 525}, "gruneisen_parameter_by_third_of_the_modes": {"lowest": 1.2, "middle": 1.4, "highest": 1.2}, "part_of_mean_expansion_by_third_of_the_modes_1e-6_per_K": {"lowest": 2.5, "middle": 2.4, "highest": 1.6}, "thermal_pressure_at_300_K_MPa_per_K": 3.1, "zero_point_swelling_percent_of_volume": 0.58, "volume_at_300_K_Å3_per_atom": 13.72, "density_at_300_K_g_per_cm3": 7.52, "static_bulk_modulus_GPa": 161, "bulk_modulus_at_0_K_GPa": 158, "bulk_modulus_at_300_K_GPa": 156, "heat_capacity_at_constant_pressure_at_300_K_J_per_K_mol_atoms": 20.0, "specific_heat_at_300_K_J_per_g_K": 0.323, "calculated_wavevectors": [{"at": "q = (1/4, 1/4, 0)", "percent_of_zone": 50.0, "modes_as_cm-1_and_gruneisen_parameter": [[44, 0.2], [50, 0.6], [84, 1.4], [92, 0.6], [100, 0.8], [105, 1.2], [111, 1.2], [113, 1.3], [116, 1.4], [126, 1.6], [132, 1.3], [136, 1.3], [151, 0.8], [162, 1.1], [171, 1.92], [182, 1.49], [184, 1.71], [188, 1.23], [194, 2.27], [218, 0.61], [228, 1.04], [282, 1.7], [287, 1.85], [293, 1.38], [297, 1.11], [308, 1.87], [310, 1.47], [320, 1.3], [325, 1.45], [329, 1.42], [341, 1.7], [350, 1.68], [353, 1.36], [363, 1.45], [367, 1.05], [378, 1.48], [387, 1.5], [389, 1.21], [413, 1.21], [427, 1.28], [429, 1.41], [430, 1.43], [436, 1.32], [454, 1.36], [472, 1.08], [484, 1.52], [492, 0.67], [497, 1.09], [512, 1.2], [531, 1.07], [553, 1.23], [593, 1.17], [610, 1.29], [628, 1.3], [641, 1.05], [661, 1.35], [703, 1.19]]}, {"at": "q = (3/4, 1/4, 0)", "percent_of_zone": 50.0, "modes_as_cm-1_and_gruneisen_parameter": [[66, 0.1], [74, 0.5], [88, 0.5], [91, 0.5], [97, 0.8], [111, 1.1], [114, 1.4], [116, 1.5], [124, 1.5], [126, 1.4], [129, 1.1], [137, 1.0], [144, 1.8], [160, 1.4], [173, 1.74], [178, 1.28], [186, 1.23], [190, 1.71], [196, 1.93], [211, 0.81], [225, 1.16], [285, 1.37], [289, 2.09], [293, 1.16], [300, 1.21], [303, 1.65], [315, 1.6], [319, 1.6], [323, 1.3], [331, 1.5], [336, 1.43], [342, 1.43], [356, 1.42], [361, 1.42], [363, 1.82], [375, 1.37], [382, 1.35], [388, 1.07], [416, 1.25], [427, 1.33], [430, 1.61], [434, 1.47], [442, 1.11], [447, 1.27], [477, 1.24], [480, 1.15], [493, 0.9], [498, 1.1], [521, 1.11], [524, 1.08], [540, 1.36], [556, 1.17], [628, 1.34], [641, 1.18], [660, 1.28], [679, 1.08], [700, 1.19]]}]}, "ground_state": {"method": "r²SCAN", "program": "dft", "energy_above_hull_meV_per_atom": 0, "magnetic_order": "antiferromagnetic"}, "notes_on_the_results": {"notes": ["As a check, a set that samples the zone more coarsely (one special wavevector, in a supercell of 38 atoms) gives a mean coefficient of 6.4 × 10⁻⁶/K and a mean Grüneisen parameter of 1.26, both at 300 K. In one direction the two sets' coefficients differ by up to 0.3 × 10⁻⁶/K. Both sets were chosen by the learned potential PET-OMat, which gives 8.1 × 10⁻⁶/K for the mean coefficient at 300 K, on a structure that the potential relaxed and DFT didn't.", "In the coarser set of wavevectors, the Grüneisen parameters of the groups of modes differ by up to 0.04, and their mean frequencies by up to 2%.", "No mode at these wavevectors has a negative Grüneisen parameter.", "In so low a symmetry the expansion's principal directions needn't be the cell's axes. That of the lowest coefficient lies at 57° to a, 90° to b and 15° to c, and that of the highest at 90° to a, 0° to b and 90° to c. At the rate that holds at 300 K, β changes by −0.05° for each 1000 K.", "In DFT the crystal has no imaginary mode at the wavevectors that were calculated for these numbers, near the volume that zero-point motion gives it. It is stable throughout the zone in the learned potential PET-OMat, on a structure that the potential relaxed and DFT didn't.", "A separate calculation of its harmonic spectrum, by frozen waves, found no imaginary mode at its own wavevectors.", "The remaining notes are on the crystal's structure and ground state.", "Without a U, the gap in r²SCAN of a compound with moments on an open d shell can be several times too narrow.", "The ground state leaves out spin–orbit coupling, which is strong on Ru, and can change or remove the moments, and with them the order and any gap."]}, "run_times": {"this_property": ["The learned potential PET-OMat, relaxation, and quasi-harmonic phonons in supercells (19-atom unit cell): 91 s on 16 vCPUs (Intel Xeon).", "r²SCAN single point, 794 runs (spin-polarised): from 26 s (38 atoms, 60 k-points) to 5.3 min (76 atoms, 30 k-points) on 16 vCPUs (AMD EPYC), summing to 32 h.", "Together these used 520 vCPU-hours."]}}